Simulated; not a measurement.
{"material": "amorphous Hf₄₈Nb₂₂La₂₀Ba₁₀ oxide", "nominal_atomic_percent": {"Ba": 3.44, "Hf": 16.49, "La": 6.87, "Nb": 7.56, "O": 65.64}, "how_its_cells_were_made": "The learned potential PET-MAD-S 1.6 cooled 6 melts of about 98 atoms (starting temperature 4300 to 4500 K) at 95 to 99 K/ps, with its pressure corrected to DFT's, to 45% of their starting temperature, and then to 300 K in a few ps. VASP, in r²SCAN+rVV10 without spin, then relaxed each glass's atoms and volume at 0 K. Springs kept the hot anions from pairing. So fast a quench leaves more disorder than a real glass has, and the composition may really crystallise or unmix.", "cell": "Number 3 of 6. One cell's values scatter about the glass's.", "atoms_in_the_cell": {"Ba": 3, "Hf": 17, "La": 7, "Nb": 7, "O": 65}, "structure": {"method": "A learned potential's quench, last relaxed in r²SCAN+rVV10 by our DFT code.", "cubic_cell_side_angstrom": 11.292, "positions_angstrom": {"Ba": [[3.14, 1.07, 2.24], [6.59, 5.65, 10.25], [0.77, 6.51, 5.97]], "Hf": [[4.1, 9.11, 7.35], [7.24, 9.8, 9.57], [10.44, 10.61, 5.24], [1.98, 0.28, 6.64], [2.51, 10.18, 9.96], [2.7, 7.08, 9.35], [1.62, 3.58, 8.13], [10.1, 3.56, 5.48], [3.74, 3.28, 5.17], [7.12, 9.16, 6.46], [10.97, 9.11, 8.85], [3.11, 4.07, 10.82], [4.61, 5.34, 7.31], [4.68, 9.03, 0.56], [1.88, 7.13, 1.39], [4.12, 6.86, 3.66], [1.29, 4.19, 2.63]], "La": [[10.99, 5.55, 10.29], [10.3, 1.11, 8.53], [9.33, 4.84, 2.2], [5.09, 1.56, 8.18], [7.06, 5.53, 5.01], [7.34, 11.16, 2.5], [10.79, 9.73, 0.93]], "Nb": [[10.33, 1.49, 2.23], [7.93, 1.39, 5.78], [5.94, 3.45, 1.95], [7.55, 2.1, 10.81], [1.86, 9.44, 4.15], [8.7, 6.62, 7.53], [7.59, 7.7, 2.17]], "O": [[6.16, 1.67, 1.36], [9.54, 2.57, 3.64], [11.26, 10.56, 7.2], [4.91, 4.38, 0.69], [6.54, 5.87, 7.44], [8.05, 3.27, 5.66], [1.69, 8.75, 8.55], [0.57, 10.67, 10.09], [1.12, 3.74, 10.06], [1.11, 0.01, 4.76], [3.18, 10.01, 3.05], [2.28, 5.94, 11.03], [4.11, 5.47, 9.29], [4.77, 3.05, 3.39], [10.94, 7.97, 10.52], [5.33, 8.7, 5.8], [2.35, 8.5, 11.18], [6.08, 7.0, 3.26], [8.69, 6.82, 3.36], [2.74, 4.41, 6.64], [8.91, 5.66, 9.1], [10.3, 7.63, 7.64], [5.19, 3.45, 6.71], [8.65, 9.23, 1.79], [3.4, 2.89, 9.19], [8.99, 0.99, 1.02], [4.12, 8.7, 9.49], [0.53, 0.46, 1.77], [1.22, 1.59, 7.96], [5.96, 10.14, 7.97], [8.07, 6.5, 0.86], [7.42, 1.18, 7.5], [11.17, 3.66, 7.15], [3.45, 1.49, 6.04], [0.0, 8.91, 4.82], [9.33, 5.4, 6.2], [3.94, 7.51, 1.68], [8.44, 10.5, 5.77], [9.94, 1.41, 6.02], [2.63, 7.75, 4.58], [2.08, 3.03, 4.05], [7.98, 7.55, 5.82], [2.45, 3.31, 1.21], [9.26, 10.19, 9.38], [4.57, 5.46, 5.06], [7.16, 4.33, 3.06], [11.1, 4.67, 4.11], [11.03, 3.18, 1.63], [6.93, 0.28, 10.42], [0.99, 8.64, 2.38], [3.58, 7.15, 7.38], [1.27, 5.86, 8.53], [9.75, 11.24, 3.42], [3.29, 10.98, 8.22], [2.72, 9.78, 6.02], [3.81, 10.79, 0.09], [9.12, 2.45, 9.93], [7.68, 3.65, 0.7], [2.59, 5.75, 2.85], [6.41, 8.57, 10.87], [6.67, 0.86, 4.55], [6.31, 2.91, 9.74], [7.71, 8.26, 8.23], [5.99, 9.37, 2.04], [0.27, 5.82, 1.46]]}}, "density": {"method": "The volume that VASP's r²SCAN+rVV10 gave after the learned potential's quench.", "known_error": "It was 4% from the measured density (root mean square) in 45 oxide glasses and dense films.", "g_per_cm3": 7.05}, "thermal_conductivity": {"method": "Calculated by the harmonic theory of Allen and Feldman, in r²SCAN+rVV10 without spin, by our plane-wave PAW DFT code. That relaxed the cell's atoms again at its volume, to 0.003 eV/Å, and found its force constants by perturbation theory, at 500 eV and Γ. They were interpolated to 4×4×4 wavevectors, with the long-ranged forces of the Born charges. A mode's diffusivity sums its couplings to the others by the heat flux, and we gave that sum's delta function a Gaussian's standard deviation of 1 meV, which is four spacings of the lower half of the modes. The modes have Bose–Einstein statistics, and the structure is frozen at every temperature. Anharmonicity, the long free paths of sound waves, any electrons' heat and a film's interfaces are left out.", "known_error": "It usually reads low, and it failed its check on films. For about 55 bulk oxide glasses at room temperature, it gave a median 0.8 of the measured value, and 0.65 to 1.1 for eight in ten. About a quarter of those were measured as diffusivities, which we multiplied by our own heat capacities. For 19 oxide and nitride films the median was 0.8 too, but that range was 0.5 to 1.6, and it predicted the changes between one laboratory's films no better than assuming none. In–Zn and In–Ga–Zn oxides read 0.45 to 0.75, and no oxide of Hf or Zr could be checked. Other temperatures are nearly unchecked, and the cold values can be much lower still, as Si₃N₄'s was at 100 K.", "at_300_k_w_per_m_k": 0.675, "along_x_y_and_z_at_300_k_w_per_m_k": [0.699, 0.659, 0.665], "by_temperature_w_per_m_k": {"100 K": 0.367, "150 K": 0.484, "200 K": 0.569, "250 K": 0.631, "300 K": 0.675, "400 K": 0.73, "500 K": 0.761, "600 K": 0.779}}, "dielectric_response": {"method": "Perturbation theory in r²SCAN+rVV10 by our DFT code, on a shifted 2×2×2 mesh, with the ions' part from the harmonic modes at Γ. One soft mode can dominate that part in a cell.", "known_error": "These weren't themselves checked against measurements. In 356 oxide cells both constants were a median 2% above those of a method in VASP, whose static constant erred by about 25% against measured oxides. That one was 1.6 to 1.8 times too high for five of nine films with much La or Zr, and only 0.4 to 0.6 of the four highest measured constants, those of Nb₂O₅, SrTa₂O₆, LaLuO₃ and a bismuth borate.", "electronic_dielectric_constant": 4.12, "static_dielectric_constant": 21.0, "mean_born_charges_e": {"Ba": 2.84, "Hf": 4.9, "La": 4.31, "Nb": 5.36, "O": -2.45}}, "run_times": ["r²SCAN+rVV10 relaxation, perturbation theory with a field and Allen–Feldman sums in our DFT code (99 atoms): 862 s on 16 vCPUs (AMD EPYC)."]}